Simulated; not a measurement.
{"formula": "SrCa(CO3)2", "space_group": "Pmc2_1", "property": "point defect", "of": {"defect": "La on Ca's site"}, "method": {"name": "HSE06 supercell at one k-point, with the atoms held where r²SCAN left them after a search in PBEsol, and corrected for its size", "program": "VASP 6.6.1, with our DFT code for the band gap and the permittivities, and pydefect 0.10.1 for the correction", "known_error": "Twenty donors' levels were 0.13 eV from measured ones on average, but the eight deeper than 0.1 eV were 0.3 off and the worst 1.2."}, "notes": ["Charges from +1 to −1 were calculated, in a supercell of 80 atoms whose images lie 10.5 Å apart. There, at one mean-value k-point, away from Γ, VASP relaxed eleven defect structures with PBEsol, and then, with r²SCAN, the best at each charge that the defect held. A relaxation stops, often at its first step in the second functional, once it is predicted to gain under 4 meV more in the first or 8 meV in the second, and that gain is counted. One that runs out of steps may have up to 50 meV left. The size correction (after Kumagai and Oba) uses a static permittivity of 6.3 to 9.4 by axis.", "Where La has a partly filled d or f shell, its levels are less sure, since its structures and spins come from semilocal functionals, and a hybrid too can misplace such a shell.", "This La has its usual valence at a charge of +1, so at −1 the last electrons may be trapped on the host's atoms beside it. Only the nearest neighbours are listed, so longer bonds may be left out.", "The remaining notes are on the crystal's structure and ground state.", "The gap in r²SCAN is typically 20 to 30% too narrow, by our tests."], "caution": "Some of these results are doubtful; see the notes after them.", "structure": {"cell": {"a": 5.246, "b": 6.393, "c": 7.343}, "sites": [["Sr", "2a", 0, 0.1115, 0], ["Ca", "2b", 0.5, 0.4823, 0.2947], ["C", "2a", 0, 0.4139, 0.5835], ["C", "2b", 0.5, 0.0383, 0.3222], ["O", "2a", 0, 0.2436, 0.6702], ["O", "2b", 0.5, 0.1504, 0.881], ["O", "4c", 0.211, 0.4923, 0.041], ["O", "4c", 0.2884, 0.1372, 0.2967]], "relaxed_in": "r²SCAN", "starting_structure": "a calculated one from the Materials Project"}, "values": {"host_band_gap_eV": 6.79, "stable_charges": [1, -1], "further_charges_may_be_stable": true, "transition_levels": [{"charges": "+1/-1", "above_valence_band_eV": 5.19, "below_conduction_band_eV": 1.6}]}, "ground_state": {"method": "r²SCAN", "program": "our DFT code", "energy_above_hull_meV_per_atom": 3, "magnetic_order": "none"}, "notes_on_the_results": {"notes": ["VASP then ran HSE06 on three of the defect's structures and on the perfect cell, with the atoms held. Those are the states that were stable in r²SCAN or might become so, with any other spin that lay lowest in PBEsol but that neither of the two could hold, and the hybrid hasn't tested any other charge. The valence-band top is the perfect cell's highest level, moved by r²SCAN's step from its k-point to the true top, and the gap of 6.8 eV is HSE06's by our DFT code.", "As the Fermi level rises through the gap, the defect's charge goes from +1 to −1. (+1/−1) lies 5.19 eV above the valence-band top and 1.60 eV below the conduction-band bottom. It takes more than one electron at once, but there the charge 0 lies 0.06 eV higher, so near that a negative U isn't shown.", "Counting from the valence-band top, the study from r²SCAN's energies, in the same gap, has (+1/−1) at 5.06 eV.", "At a charge of +1, it has 9 O at 2.45 to 2.73 Å and 3 C at 2.96 to 2.99 Å, where Ca had 7 O at 2.37 to 2.47 Å and 3 C at 2.85 to 3.12 Å. At a charge of −1, it has 8 O at 2.39 to 2.77 Å and 1 C at 2.44 Å, where Ca had 7 O at 2.37 to 2.47 Å and 1 C at 2.85 Å (of which 1 C is now 3.07 Å away), and lies 0.4 Å off the site.", "HSE06 often makes so wide a gap too narrow, by a few tenths of an eV or, in the widest, by over 2 eV, so levels may lie further from one edge or both than is given, and one just inside the true gap may be missed."]}, "run_times": {"this_property": ["Our DFT code, r²SCAN single point (20 atoms, 54 k-points): 20 s on 4 vCPUs (AMD EPYC).", "Our DFT code, HSE06 single point with band energies (20 atoms, 24 k-points, bands at 2 k-points): 55 s on 16 vCPUs (AMD EPYC).", "Our DFT code, r²SCAN single point with band energies (20 atoms, 72 k-points, bands at 4 k-points): 20 s on 4 vCPUs (AMD EPYC).", "Our DFT code, r²SCAN DFPT Γ-point phonons, permittivity and Born charges with their ground state (20 atoms, 54 k-points, further k-points of its own for the field's response): 51 s on 16 vCPUs (AMD EPYC).", "pydefect, finite-size charge corrections, 12 runs: 2 to 6 s each on 4 vCPUs, summing to 32 s.", "Its runs, timed or not, include those on the perfect crystal, and the semilocal search for the defect's structures."]}}